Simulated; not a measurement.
{"material": "amorphous SiO₂/largely crystalline HfO₂ with an oxide layer of Ti, at 3.6×10¹⁴ cations/cm²", "family": "thinner and thicker dipole layers between amorphous silica and largely crystalline hafnia", "design": {"dopant": "Ti", "codopant": null, "share": 50, "cations": 4}, "added_cations_1e14_per_cm2": {"Ti": 3.63}, "method": "Learned potentials made this structure. NEP89 quenched the two films, and PET-MAD relaxed them, and then, with every mass set to 25 u, melted the middle of the stack at 5000 K, held it at 3200 K for 4.5 ps, cooled it to 1400 K in 9 ps and then to 100 K, and relaxed it. r²SCAN at 500 eV (PAW, Γ point, dipole correction) then relaxed it for up to 12 steps, towards 0.12 eV/Å. Atoms tagged 0 stayed where the potentials put them, and those tagged 2 moved as one body. The undoped stacks' and crystalline oxides' values were calculated beforehand in the DFT code, with the same PAW files. A threshold shift is the vacuum step of a blank, which is the same stack with a layer of HfO₂, less this stack's. The blank's layer has as many cations as this one. What HSE06 adds to the blank is taken from a blank with eight. No cell was tested for whether bonds still join the silica to the hafnia.", "check_against_measurements": "At this dose the method failed its check. With La, Al and Y, mean shifts from the blank were 0.165 V off, where predicting no shift gives 0.166, though the three came out in the measured order. From the stack with no layer, which wasn't the check's zero, they were 0.05 V off. The measured values were interpolated or scaled from other doses, and the other elements and quantities are unchecked at this one. Measured with Ti alone, in other stacks: about +0.25 V for 1 nm of its oxide (Maeng et al., Applied Physics Letters 96, 082905, 2010).", "limits": "There is no silicon channel, gate metal or fixed charge, and the layer was put at the interface by hand. The potentials have no explicit long-range electrostatics. PET-MAD's energies favour large dipoles more than r²SCAN's do, so it probably exaggerates differences between layers. The slab's free faces can set its gap. The melt's height is fixed by an assumed volume for each oxide, which the added thickness mostly repeats.", "note": "This is one small glass. Its step scatters from glass to glass by 0.6 to 1.2 V, depending on the layer, so only the mean of many is a prediction. A state's shares are as the DFT code divides it among the atoms, and another division would give other shares.", "zero_of_the_shifts": "The blank only adds HfO₂ to HfO₂, which should shift nothing, yet its vacuum step lies 0.21 ± 0.05 V from that of the stack with no layer, for an unknown cause. So the zero of these shifts is unsure by about that much, and those from the blank were mostly more negative than the measured ones. This layer's mean shift is negative from the blank and positive from the stack with no layer, so the calculation doesn't show which way it moves a threshold.", "threshold_shift_of_all_cells_V": {"mean": -0.083, "standard_error": 0.065, "cells": 126, "mean_from_the_stack_with_no_layer": 0.122}, "r2SCAN": {"vacuum_step_hafnia_less_silica_eV": -1.229, "slab_gap_eV": 3.516, "highest_filled_state_shares": {"O": 0.95, "Si": 0.0, "Hf": 0.04, "Ti": 0.01}, "lowest_empty_state_shares": {"O": 0.24, "Si": 0.0, "Hf": 0.09, "Ti": 0.67}, "threshold_shift_V": -0.218, "largest_force_left_eV_per_angstrom": 0.085, "dopants": {"Ti": {"effective_coordination_number": 4.13, "oxygen_bond_angstrom": 1.848, "share_of_its_oxygens_on_Si": 0.0, "share_of_its_oxygens_on_Hf": 0.94}}, "Si_O_Si_bridges": 48, "oxygens_on_one_Si": 0, "O_O_bonds": 0}, "structure_from_the_learned_potentials": {"cell_angstrom": [10.5, 10.5, 28.0], "elements": "O Si O O O O Si O O O Si O O Si O O Si Si Si O O Si O O O Si Si O Si O O O Si O O Si Si O O Si O Si O Si O O O O Si Si O O Si O O Si O O Si O O O O O O O Si O O O Si O O O Hf O O O O O Hf O O Hf O O Hf O O O Hf O O O Hf O O O Hf O Hf O O O O O O O O O O O Hf O O Hf Hf Hf O O Hf O O Hf Hf Hf Hf Hf Hf Hf O O O Hf Hf Hf O O O O O O Hf O Ti O Ti Ti O Ti O O O O O O", "tags": "010010001011001101110100101100110100100110001000000100100001011101101111112212221112112212212112212111222112122222112122222121222111111121111212111111111111", "positions_angstrom": [[7.891, 5.193, 6.474], [9.345, 1.784, 10.542], [6.822, 0.282, 8.204], [1.609, 0.13, 8.154], [1.871, 1.556, 10.438], [0.536, 1.276, 6.033], [8.693, 3.921, 7.138], [8.406, 7.182, 8.175], [3.508, 8.987, 12.137], [0.491, 7.145, 8.068], [8.826, 4.668, 10.252], [7.819, 1.708, 10.021], [2.058, 3.404, 5.524], [9.74, 7.282, 9.114], [9.672, 6.088, 10.262], [7.076, 8.956, 10.081], [4.563, 2.6, 8.413], [2.367, 7.966, 11.589], [3.262, 5.08, 11.668], [7.293, 4.939, 10.735], [5.439, 8.671, 7.907], [9.976, 9.337, 11.334], [3.94, 5.146, 5.385], [1.858, 6.798, 5.795], [2.991, 5.203, 10.064], [4.308, 0.776, 6.084], [6.027, 5.912, 11.046], [0.916, 8.698, 11.834], [6.03, 9.64, 9.058], [7.02, 7.79, 6.001], [6.014, 9.745, 12.331], [3.956, 1.086, 12.03], [7.302, 1.797, 8.47], [9.862, 8.736, 9.822], [4.41, 7.724, 5.64], [0.564, 7.515, 6.471], [7.104, 8.68, 11.697], [9.622, 7.086, 5.843], [4.414, 2.258, 5.335], [3.175, 2.207, 11.154], [9.832, 0.493, 11.442], [1.221, 1.483, 8.957], [6.127, 2.892, 8.51], [3.434, 6.524, 6.121], [4.869, 5.176, 11.938], [3.928, 3.719, 7.458], [5.436, 10.142, 5.727], [4.317, 1.161, 7.676], [8.194, 6.815, 6.595], [3.628, 3.622, 5.869], [8.135, 2.38, 7.186], [2.441, 5.153, 16.206], [0.884, 2.815, 6.453], [3.536, 6.479, 7.731], [10.137, 1.547, 9.159], [1.424, 10.497, 6.532], [8.848, 4.271, 8.699], [2.868, 0.084, 5.796], [5.616, 8.594, 6.29], [9.484, 3.362, 11.054], [0.703, 9.109, 6.214], [6.604, 7.159, 11.877], [2.778, 3.54, 12.053], [4.812, 10.145, 10.028], [10.112, 3.799, 6.365], [4.083, 2.68, 9.929], [3.638, 6.505, 9.317], [1.507, 2.741, 7.97], [5.227, 6.479, 9.734], [8.659, 8.832, 12.156], [4.57, 10.116, 11.647], [2.791, 7.728, 10.02], [6.107, 8.588, 17.996], [7.198, 7.877, 14.322], [10.137, 0.704, 21.135], [8.39, 10.087, 20.848], [10.09, 1.068, 18.979], [6.638, 9.765, 22.66], [8.388, 7.364, 20.656], [8.385, 2.114, 20.649], [1.443, 5.067, 18.072], [4.802, 1.74, 17.164], [3.005, 6.083, 19.04], [4.887, 8.618, 22.237], [0.491, 3.637, 14.222], [4.83, 4.728, 17.712], [1.386, 8.62, 22.241], [1.386, 4.841, 20.851], [3.866, 4.081, 14.543], [4.886, 10.088, 20.846], [8.386, 3.365, 22.235], [1.312, 7.26, 17.305], [8.387, 4.839, 20.849], [8.448, 4.995, 14.644], [8.654, 7.329, 18.592], [3.138, 2.073, 22.604], [3.141, 7.324, 22.613], [4.444, 9.697, 16.219], [6.637, 5.953, 21.14], [3.272, 0.941, 19.077], [6.733, 2.086, 16.484], [2.573, 1.043, 14.749], [4.884, 4.84, 20.85], [6.634, 7.325, 22.608], [6.636, 2.073, 22.603], [10.102, 6.049, 19.022], [1.317, 2.634, 16.629], [4.883, 7.365, 20.653], [2.496, 6.435, 12.317], [4.884, 2.114, 20.649], [10.133, 2.072, 22.608], [1.386, 10.089, 20.848], [3.136, 0.704, 21.134], [1.383, 7.367, 20.658], [6.926, 0.129, 15.989], [8.886, 2.661, 18.685], [8.388, 8.617, 22.239], [2.235, 3.024, 14.938], [3.135, 9.766, 22.661], [1.383, 2.116, 20.651], [4.885, 3.365, 22.235], [10.138, 9.764, 22.664], [10.134, 7.322, 22.617], [1.46, 8.608, 18.704], [10.136, 5.955, 21.143], [1.456, 1.814, 18.413], [1.385, 3.367, 22.237], [6.638, 0.702, 21.133], [3.135, 5.955, 21.142], [6.364, 8.713, 15.952], [2.25, 8.477, 14.947], [8.131, 7.482, 16.623], [6.397, 0.633, 19.076], [4.704, 2.952, 18.721], [4.895, 6.862, 18.371], [4.841, 10.228, 18.258], [6.636, 4.513, 22.662], [6.733, 6.259, 19.05], [9.972, 8.771, 18.796], [0.099, 3.575, 18.697], [8.79, 2.621, 16.576], [10.136, 4.512, 22.665], [1.382, 6.761, 15.408], [3.135, 4.513, 22.664], [4.832, 4.914, 15.863], [10.419, 5.275, 16.431], [9.693, 3.964, 15.458], [2.691, 10.036, 15.732], [6.872, 3.042, 18.323], [8.535, 6.823, 14.914], [3.561, 8.641, 18.682], [10.215, 7.229, 14.451], [2.732, 3.465, 18.669], [1.705, 10.252, 17.354], [5.136, 6.792, 16.232], [6.19, 3.73, 15.562]]}, "structure_after_r2SCAN": {"cell_angstrom": [10.5, 10.5, 28.0], "elements": "O Si O O O O Si O O O Si O O Si O O Si Si Si O O Si O O O Si Si O Si O O O Si O O Si Si O O Si O Si O Si O O O O Si Si O O Si O O Si O O Si O O O O O O O Si O O O Si O O O Hf O O O O O Hf O O Hf O O Hf O O O Hf O O O Hf O O O Hf O Hf O O O O O O O O O O O Hf O O Hf Hf Hf O O Hf O O Hf Hf Hf Hf Hf Hf Hf O O O Hf Hf Hf O O O O O O Hf O Ti O Ti Ti O Ti O O O O O O", "tags": "010010001011001101110100101100110100100110001000000100100001011101101111112212221112112212212112212111222112122222112122222121222111111121111212111111111111", "positions_angstrom": [[7.891, 5.193, 6.474], [9.342, 1.803, 10.53], [6.822, 0.282, 8.204], [1.609, 0.13, 8.154], [1.861, 1.588, 10.442], [0.536, 1.276, 6.033], [8.693, 3.921, 7.138], [8.406, 7.182, 8.175], [3.523, 9.064, 12.064], [0.491, 7.145, 8.068], [8.832, 4.688, 10.249], [7.817, 1.726, 10.017], [2.058, 3.404, 5.524], [9.74, 7.282, 9.114], [9.693, 6.097, 10.259], [7.031, 8.95, 10.119], [4.563, 2.6, 8.413], [2.39, 8.043, 11.515], [3.281, 5.159, 11.743], [7.314, 4.995, 10.748], [5.439, 8.671, 7.907], [9.977, 9.362, 11.287], [3.94, 5.146, 5.385], [1.858, 6.798, 5.795], [2.999, 5.25, 10.127], [4.308, 0.776, 6.084], [6.036, 5.952, 11.065], [0.934, 8.752, 11.758], [6.03, 9.64, 9.058], [7.02, 7.79, 6.001], [6.009, 9.879, 12.284], [3.988, 1.165, 11.991], [7.302, 1.797, 8.47], [9.848, 8.756, 9.78], [4.41, 7.724, 5.64], [0.564, 7.515, 6.471], [7.079, 8.728, 11.765], [9.622, 7.086, 5.843], [4.414, 2.258, 5.335], [3.162, 2.259, 11.141], [9.825, 0.512, 11.427], [1.221, 1.483, 8.957], [6.127, 2.892, 8.51], [3.434, 6.524, 6.121], [4.895, 5.183, 11.946], [3.928, 3.719, 7.458], [5.436, 10.142, 5.727], [4.317, 1.161, 7.676], [8.194, 6.815, 6.595], [3.628, 3.622, 5.869], [8.135, 2.38, 7.186], [2.618, 6.058, 16.276], [0.884, 2.815, 6.453], [3.536, 6.479, 7.731], [10.135, 1.551, 9.149], [1.424, 10.497, 6.532], [8.848, 4.271, 8.699], [2.868, 0.084, 5.796], [5.616, 8.594, 6.29], [9.486, 3.377, 11.041], [0.703, 9.109, 6.214], [6.556, 7.203, 11.936], [2.752, 3.584, 12.075], [4.798, 10.206, 9.972], [10.112, 3.799, 6.365], [4.054, 2.742, 9.914], [3.648, 6.514, 9.32], [1.507, 2.741, 7.97], [5.236, 6.494, 9.743], [8.675, 8.832, 12.103], [4.574, 10.199, 11.585], [2.81, 7.776, 9.958], [6.071, 9.272, 17.79], [7.153, 8.486, 14.136], [10.102, 1.412, 20.968], [8.354, 10.796, 20.682], [10.074, 1.727, 18.795], [6.602, 10.474, 22.493], [8.353, 8.072, 20.49], [8.349, 2.822, 20.482], [1.427, 5.767, 17.984], [4.771, 2.375, 17.014], [2.981, 6.791, 18.912], [4.851, 9.326, 22.071], [0.291, 4.035, 13.975], [4.804, 5.426, 17.584], [1.35, 9.328, 22.074], [1.35, 5.549, 20.684], [3.469, 4.764, 14.366], [4.851, 10.797, 20.679], [8.35, 4.073, 22.068], [1.176, 7.978, 17.171], [8.352, 5.547, 20.682], [8.407, 5.602, 14.606], [8.613, 8.025, 18.43], [3.102, 2.781, 22.438], [3.106, 8.032, 22.446], [4.407, 10.336, 16.032], [6.601, 6.661, 20.973], [3.23, 1.622, 18.907], [6.628, 2.798, 16.221], [2.502, 1.438, 14.385], [4.849, 5.549, 20.683], [6.598, 8.033, 22.441], [6.6, 2.781, 22.436], [10.038, 6.711, 18.847], [1.451, 3.182, 16.324], [4.847, 8.073, 20.486], [2.52, 6.557, 12.3], [4.849, 2.822, 20.482], [10.097, 2.78, 22.441], [1.35, 10.798, 20.681], [3.1, 1.412, 20.967], [1.348, 8.075, 20.492], [6.853, 0.814, 15.759], [8.836, 3.268, 18.473], [8.352, 9.325, 22.072], [2.093, 3.378, 14.494], [3.1, 10.474, 22.494], [1.347, 2.825, 20.484], [4.85, 4.073, 22.068], [10.103, 10.472, 22.497], [10.098, 8.03, 22.45], [1.407, 9.327, 18.55], [10.1, 6.663, 20.976], [1.441, 2.486, 18.178], [1.349, 4.076, 22.07], [6.603, 1.41, 20.966], [3.1, 6.664, 20.975], [6.32, 9.392, 15.757], [2.27, 9.042, 14.778], [8.111, 8.164, 16.448], [6.373, 1.312, 18.909], [4.684, 3.634, 18.544], [4.852, 7.553, 18.204], [4.814, 10.915, 18.088], [6.6, 5.222, 22.496], [6.698, 6.975, 18.884], [9.922, 9.457, 18.675], [0.05, 4.199, 18.402], [8.716, 3.242, 16.369], [10.1, 5.221, 22.498], [1.377, 7.383, 15.322], [3.099, 5.222, 22.498], [4.554, 5.63, 15.745], [10.59, 5.814, 16.22], [9.688, 4.544, 15.31], [2.648, 10.598, 15.562], [6.82, 3.709, 18.081], [8.499, 7.442, 14.774], [3.524, 9.32, 18.491], [10.185, 7.838, 14.368], [2.688, 4.143, 18.478], [1.66, 10.915, 17.181], [5.082, 7.451, 16.051], [5.879, 4.376, 15.341]]}, "run_times": ["melt and quench of 2 cells with the learned potential PET-MAD, 64 runs (156 atoms): 2,020 to 5,730 s each on 4 vCPUs (AMD EPYC, Intel Xeon).", "r²SCAN relaxation, 128 runs (156 atoms): 102 to 724 s each on 16 vCPUs (AMD EPYC, Intel Xeon).", "HSE06 single point, 4 runs (156 atoms): 364 to 575 s each on 16 vCPUs (AMD EPYC)."]}